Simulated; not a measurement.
{"formula": "Cu2VO3(AsO4)", "space_group": "Cm", "property": "piezoelectric response", "method": {"name": "r²SCAN, from the Berry phases and stresses of strained cells, the Born charges and the vibrations at Γ, at 0 K, with those charges from Berry phases, and with the electronic permittivity in HSE06, in its magnetic order", "program": "dft", "known_error": "In our tests of r²SCAN on three crystals like wurtzite, d₃₃ was 2 to 20% from the measured one, and a soft crystal's coefficients, or those whose electrons' and atoms' parts largely cancel, can be much further off; none of those tests was on a magnet."}, "notes": ["Perturbation theory here doesn't take r²SCAN with spin, so the electronic permittivity, on which k² and g rest in part, is HSE06's. In our tests HSE06's electronic permittivity was 5% below the measured one in MnO, and 7 to 25% below PBEsol+U's in four oxides.", "The coefficients are the independent ones of one domain, in Voigt's notation, with x along a and y in the plane of a and b. e is for a held strain, and d for a free crystal. Both change sign in the inverted crystal.", "The remaining notes are on the crystal's structure and ground state.", "r²SCAN can choose the wrong magnetic order, or give one to a crystal that really has none."], "caution": "The crystal's structure or ground state is in some doubt; see the notes after the results.", "values": {"largest_longitudinal_e_C_per_m2": 1.76, "largest_longitudinal_d_pC_per_N": null, "largest_shear_d_pC_per_N": null, "size_of_hydrostatic_d_pC_per_N": null, "largest_longitudinal_g_mV_m_per_N": 356, "largest_thickness_coupling_k2_percent": 41.6, "largest_shear_thickness_coupling_k2_percent": 42.4, "largest_clamped_film_e31f_C_per_m2": 2.84, "largest_harvesting_figure_GPa": null, "e_C_per_m2": {"e11": 1.27, "e12": 0.23, "e13": 0.13, "e15": -0.31, "e24": -0.18, "e26": 0.0, "e31": -1.23, "e32": -0.3, "e33": 0.22, "e35": 0.52}, "d_pC_per_N": null, "elastic_constants_GPa": {"C11": 37.3, "C12": 36.0, "C13": 56.3, "C22": 201, "C23": 103, "C33": 179, "C44": 59.2, "C55": 39.4, "C66": 22.0, "C15": 19.5, "C25": 25.1, "C35": 41.4, "C46": 19.5}}, "structure": {"cell": {"a": 7.316, "b": 8.199, "c": 4.986, "beta": 111.84}, "sites": [["Cu", "4b", 0, 0.184, 0], ["V", "2a", 0.3165, 0, 0.5581], ["As", "2a", 0.7281, 0, 0.3752], ["O", "2a", 0.1005, 0, 0.2468], ["O", "2a", 0.5118, 0, 0.4332], ["O", "2a", 0.9092, 0, 0.7094], ["O", "4b", 0.2277, 0.3289, 0.1892], ["O", "4b", 0.3279, 0.1642, 0.7586]], "relaxed_in": "r²SCAN", "starting_structure": "a calculated one from the Open Quantum Materials Database"}, "ground_state": {"method": "r²SCAN", "program": "dft", "energy_above_hull_meV_per_atom": 10, "magnetic_order": "antiferromagnetic"}, "notes_on_the_results": {"notes": ["The longitudinal e is largest in size along (x, y, z) = (−0.90, 0.00, 0.43), at −1.76 C/m². Of that, −0.08 comes from the electrons with the atoms held, and −1.68 from the atoms' shifts, to which the vibration at 53 cm⁻¹ (46% Cu and 37% O, by kinetic energy) gives −1.20.", "A plate's most nearly longitudinal thickness vibration has a coupling k² of up to 41.6%, with the plate's normal along (x, y, z) = (−0.97, 0.00, 0.23). Along it, the static permittivity with the cell held is 14.4, and the stiffness against stretching is 29 GPa. A shear thickness vibration's k² is up to 42.4%, with the normal along (x, y, z) = (−0.70, 0.00, 0.71). Its motion is along (x, y, z) = (0.90, 0.00, 0.43), with an e of 1.34 C/m² in size and a stiffness at zero field of 14.6 GPa. The static permittivity along that normal is 18.8.", "In a film that its substrate holds in the plane, the transverse coefficient e₃₁,f, which is the charge on its faces for a stretch in the plane, is up to 2.84 C/m² in size, with the film's normal along (x, y, z) = (−0.94, 0.00, 0.35). With that normal, e₃₁,f is +2.84 C/m² for a stretch along (x, y, z) = (0.35, 0.00, 0.94), against +1.35 for one across that. Of the +2.84, +0.07 comes from the electrons with the atoms held, and +2.77 from the atoms' shifts, to which the vibration at 53 cm⁻¹ (46% Cu and 37% O, by kinetic energy) gives +1.93. Its square over the permittivity is too unsure to count as a result, since a small error in the forces would change that by more than a quarter.", "The strain coefficients d are too unsure to count one by one, since together they would change by more than a quarter with C₁₁, C₂₂, … C₆₆ each 1 GPa stiffer and the vibrations stiffer by their likely error. Most of that change comes from the vibrations, the lowest of which is at 34 cm⁻¹. So stiffened, the largest longitudinal d would be 64.8 pC/N and the largest shear coefficient would be 95.1 pC/N. A plate's largest voltage coefficient g is less sensitive, and is 356 mV m/N in size, with the field along a. The hydrostatic coefficient is too unsure to count as a result, since a small error in the forces would change it by more than a quarter.", "Those oversensitive figures came out as follows: e₃₁,f²/ε 32.6 GPa, the largest longitudinal d 91.9 pC/N, the largest shear coefficient 135.3 pC/N and the hydrostatic coefficient 81.6 pC/N.", "For comparison, the crystal was relaxed again and calculated wholly in PBEsol, with a U of 7 eV on Cu and 2.4 eV on V. Its volume there is 1.6% smaller. Its gap on the k-mesh is then 1.70 eV. That gives a largest longitudinal e of 0.28 C/m² and d of 4.6 pC/N. That relaxation, and any run in PBEsol with phonons or Berry phases, count in this record's times, but not in its values.", "The remaining notes are on the crystal's structure and ground state.", "The crystal's relaxation moved far from the starting structure.", "Without a U, the gap in r²SCAN of a compound with moments on an open d shell can be several times too narrow."]}, "run_times": {"this_property": ["r²SCAN finite-difference Γ-point phonons with their ground state, 2 runs (22 atoms, spin-polarised): 23 min (108 k-points) and 64 min (324 k-points) on 16 vCPUs (AMD EPYC).", "r²SCAN single point with Berry-phase polarisation, 48 runs (22 atoms, spin-polarised): from 35 s (140 k-points) to 1.7 min (240 k-points) on 16 vCPUs (AMD EPYC), summing to 56 min.", "HSE06 single point (22 atoms, 36 k-points, spin-polarised): 1.7 min on 16 vCPUs (AMD EPYC).", "HSE06 DFPT permittivity and Born charges with their ground state (22 atoms, 36 k-points, further k-points of its own for the field's response, spin-polarised): 8.6 min on 32 vCPUs (AMD EPYC).", "PBEsol+U single point, 4 runs (22 atoms, spin-polarised): from 16 s (20 k-points, light settings) to 34 s (40 k-points) on 4 vCPUs (AMD EPYC), summing to 96 s.", "PBEsol+U single point (22 atoms, 144 k-points, spin-polarised): 39 s on 16 vCPUs (AMD EPYC).", "PBEsol+U search for the lowest filling of the orbitals, 2 runs (22 atoms, 12 k-points, spin-polarised, light settings): 14 to 33 s each on 4 vCPUs (AMD EPYC).", "PBEsol+U relaxation (22 atoms, 40 k-points, spin-polarised, 9 steps): 30 s on 16 vCPUs (AMD EPYC).", "PBEsol+U single point with band energies, 2 runs (22 atoms, 144 k-points, spin-polarised): 23 s (bands at 10 k-points) and 48 s (bands at 86 k-points) on 16 vCPUs (AMD EPYC).", "PBEsol+U DFPT Γ-point phonons, permittivity and Born charges with their ground state (22 atoms, 60 k-points, further k-points of its own for the field's response, spin-polarised): 3.3 min on 16 vCPUs (AMD EPYC).", "PBEsol+U DFPT Γ-point phonons with their ground state (22 atoms, 240 k-points, spin-polarised): 7.8 min on 16 vCPUs (AMD EPYC).", "PBEsol+U single point with Berry-phase polarisation, 9 runs (22 atoms, 140 k-points, spin-polarised): 31 to 54 s each on 16 vCPUs (AMD EPYC), summing to 6.3 min.", "Together these used 49 vCPU-hours."]}}